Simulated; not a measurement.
{"formula": "CoAuS2", "space_group": "R-3m", "property": "large polarons", "method": {"name": "r²SCAN, by Fröhlich's model and Feynman's solution of it, from the band masses, the Born charges and the vibrations at Γ", "program": "dft", "known_error": "In our tests on six simple semiconductors and halides, the electrons' coupling lay within 20% of the value that follows from measurements in five (listed by Devreese, arXiv:cond-mat/0004497) and was half of it in CuCl (whose measured phonon we took from memory), and holes, edges of d or f bands and compounds of Pb, Bi or Po weren't tested."}, "notes": ["Spin–orbit coupling is left out. Where an edge is made of the levels of Au, other than s levels, it can change that carrier's mass severalfold, and the other values change with the mass.", "Masses are in electron masses, at the polar phonons' energy from each band edge, and α is the Fröhlich coupling. The model leaves out short-range forces, which can trap a carrier whatever its α.", "Here k is in the reciprocal vectors of the cell that is given.", "The remaining notes are on the crystal's structure and ground state.", "With spin–orbit coupling a gap in r²SCAN is usually too narrow, so it needn't be nearer the real one than the gap without."], "caution": "Some of these results are doubtful; see the notes after them.", "values": {"electron_frohlich_coupling": 0.013, "electron_polaron_binding_meV": 0.3, "electron_polaron_mass_m_e": 0.52, "hole_frohlich_coupling": 0.018, "hole_polaron_binding_meV": 0.41, "hole_polaron_mass_m_e": 1.1, "mean_longitudinal_polar_phonon_meV": 25}, "structure": {"cell": {"a": 3.358, "c": 20.705}, "sites": [["Co", "3a", 0, 0, 0], ["Au", "3b", 0, 0, 0.5], ["S", "6c", 0, 0, 0.3883]], "relaxed_in": "r²SCAN", "starting_structure": "a calculated one from the Open Quantum Materials Database"}, "ground_state": {"method": "r²SCAN", "program": "dft", "energy_above_hull_meV_per_atom": 0, "magnetic_order": "none"}, "notes_on_the_results": {"notes": ["ε∞ is 13.61 and ε₀ is 13.7, and 1/ε∞ − 1/ε₀, as a mean over directions, is 0.000719. The longitudinal polar modes that screen most lie between 12 and 53 meV. One mean stands for them only roughly.", "Electrons, at a point near k = (0, 0.33, 0.87): the conductivity mass is 0.52, and α uses ⟨√m⟩² = 0.54. Summed over the polar modes, α is 0.01, and with a mean phonon of 24 meV the length √(ħ/2mω) is 17.1 Å. The polaron is bound by 0.30 meV, and its mass is 0.52. With the band's anisotropy, the coupling is taken to add to the polaron's mass as α = 0.01 would in a round band.", "Holes, at the zone-boundary point k = (0, 0, 1.5): the conductivity mass is 1.1, and α uses ⟨√m⟩² = 1.2, over 2 bands. Summed over the polar modes, α is 0.02, and with a mean phonon of 23 meV the length √(ħ/2mω) is 12.0 Å. The polaron is bound by 0.41 meV, and its mass is 1.1. With the band's anisotropy, the coupling is taken to add to the polaron's mass as α = 0.02 would in a round band. By direction and band, the masses run from about 0.40 to 5.7 or more, so one mass stands for them only roughly.", "With so narrow a calculated gap, ε∞ and a light band's mass can be far off, and the polarons' values with them.", "The remaining notes are on the crystal's structure and ground state.", "At its size, the gap in r²SCAN is typically 20 to 40% too narrow, by our tests, and can be under half the real one."]}, "run_times": {"this_property": ["r²SCAN DFPT Γ-point phonons, permittivity and Born charges with their ground state (4 atoms, 432 k-points, further k-points of its own for the field's response): 16 s on 16 vCPUs (AMD EPYC).", "r²SCAN single point with band energies, 2 runs (4 atoms, 432 k-points): 7 s (bands at 56 k-points) and 8 s (bands at 197 k-points) on 4 vCPUs (AMD EPYC).", "Together these used 5.3 vCPU-minutes."]}}